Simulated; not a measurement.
{"property": "core-level binding energies and their shifts (XPS)", "surface": "bare 4H-SiC(11-20)", "species": "AcOH (acetic acid), adsorbed whole. 1 of its O is bonded to 1 Si of the surface; 1 of its C is bonded to 1 C of the surface.", "structure_from": "r²SCAN+rVV10 in our DFT code relaxed it, after a search with a learned potential. It's the lowest structure found in which the adsorbate stays whole, but the search also met a lower product of a reaction. In that functional it lies at -2.35 eV from the clean slab and the free adsorbate.", "series": ["Core levels after adsorption of AcOH on the bare nonpolar faces of hexagonal semiconductors, changing the compound"], "slab": "The slab was cut from the bulk crystal, with 7 atomic layers and a bare, relaxed back. The lowest 3 are held. The best arrangements from annealing with the learned potential PET-MAD-S were at most 0.01 eV lower in DFT. Here its cell has 56 Si, 58 C, 2 O and 4 H in all, on 1.07 nm², which makes 0.93 of the added species per nm².", "definition": "A binding energy is the energy that takes one electron out of that atom's core shell, with the other electrons relaxed and the nuclei held, as in the main line of an X-ray photoelectron spectrum (XPS). It counts from the clean face's vacuum level, with the substrate's own lines held where they are on the clean face, as spectra are aligned in practice. A measured spectrum counts from the sample's Fermi level, and so lies several eV lower, so it's the distances between the lines here, the substrate's included, that compare with one. A shift is this line less the other, so that a positive one is a higher binding energy. Its initial-state part is the change in the depth of the shell's Kohn–Sham level without a hole, and its final-state part is the rest, which is negative where the hole is better screened. Satellites, multiplets and vibrations are left out.", "method": "Plane-wave PAW DFT in VASP 6.6.1, in r²SCAN, HSE06 and PBEsol, all on that one structure, with a cutoff of 450 eV, real-space projectors, Gaussian smearing of 0.05 eV, a shifted 2×2 mesh, and the Coulomb kernel cut off across the vacuum. The PAW files are Si_GW, C, O and H. Each energy is the difference of two self-consistent total energies, with and without the hole (ΔSCF). The hole is spherical and has no spin, and the rest of the core is frozen. The runs have no spin. The electron leaves the slab. Our own classical correction turns the thin slab, with a hole in every cell, into a thick solid with one hole. It treats the hole as a charge in a layered dielectric (after Komsa and Pasquarello, Phys. Rev. Lett. 110, 095505, 2013), whose permittivity is the slab's own answer to a field in r²SCAN. With a hole the bands' fillings are held, with few or no empty bands, so VASP's warnings of too few bands and of their order are expected. The energy is minimised until a step gains under 3 meV, or for at most 16 steps (twice, if those still gain over 30), in PBEsol from the ground state's orbitals, and then in each other functional from the last one's. That aims at the state which grows out of the ground state, though where the hole pulls an empty level down, electrons can drift into it. HSE06 took one point of that mesh, plus r²SCAN's change from there to the whole mesh. Charges are Bader's, from critic2, and count the hole's own. They're only a rough guide to a shift, since a hole makes its atom's basin swell, and the border between two atoms of one element moves easily. So a species' gain of Bader electrons overstates what the hole draws from the slab, most of all where its atom is bonded to the surface. A bond here is a distance within about 0.4 Å of the sum of two covalent radii.", "scale": "The calculation gives only differences, so each functional is made to match one measured line of each element, which no shift depends on: O 1s at 539.9 eV in H2O gas (as given by Ozaki et al., 2016); C 1s at 290.84 eV in CH4 gas (as given by Wang and Chong, 2025); Si 2p3/2 at 107.1 eV in SiH4 gas (our estimate from the 107.3 eV that Ozaki et al., 2016 give for Si 2p, which we take for the doublet's centre).", "known_errors": "Our lab check was on bare and ended faces of Si, Ge, diamond and SiC, small organic molecules on Si and Ge, and bare III–V faces. r²SCAN missed 31 measured shifts between two lines of one element in one sample by 0.12 eV on average, or 25% of their mean size (HSE06 by 0.12 eV and PBEsol by 0.14 eV), and by 0.6 at most, and had the right sign in 24 of the 25 of 0.2 eV or more. It missed 6 distances between lines of unlike elements by 0.17 eV on average, or 0.06% (HSE06 by 0.16 eV and PBEsol by 0.24 eV), and by 0.3 at most. In a change of those from one species or surface to another it missed by 0.23 eV, or 25% of the changes' mean size. That met our own marks. On the molecules by which we chose the PAW files, r²SCAN's shifts differed on average from those of all-electron PySCF, whose whole core relaxes, by 0.03 eV for O (2%; 8 molecules; 0.05 eV in the final-state part alone), 0.05 eV for C (1%; 10 molecules; 0.03 eV in the final-state part alone) and 0.18 eV for Si (7%; 6 molecules; 0.11 eV in the final-state part alone). In tests on a few insulators and semiconductors, a line moved by 0.03 eV on average and 0.16 at most with the holes twice as far apart, at the same coverage (21 holes, in PBEsol); by 0.03 eV on average and 0.10 at most with a thicker slab (9 holes, in PBEsol); by 0.01 eV on average and 0.08 at most with a finer k-mesh (15 holes, in PBEsol); by 0.03 eV on average and 0.13 at most with a cutoff of 600 eV and exact projectors (9 holes, in r²SCAN). Between our thin slabs of one compound, the distance of the substrate's own lines from each other varies by up to about 0.4 eV (0.7 in SrTiO₃). No shift of a surface species from a free molecule was checked against measurements, and such a one also has the error of the face's vacuum level. The lines are for this coverage, and include the field of the species in the other cells. In three PBEsol tests outside metals, a quarter of the coverage moved a line by 0.14 to 0.37 eV, or 14 to 27% of the species' change to the vacuum level. A line also depends on its structure: bonds 0.02 Å shorter moved one molecule's Hf 4f by 0.22 eV.", "substrate": {"about": "Its own lines are of a hole on one atom near the clean slab's middle, which is only 5 Å under its outermost atoms, moved by their initial-state shifts to the mean of that element's atoms there.", "binding_energy_eV": {"Si 2p3/2": {"r²SCAN": 105.53, "HSE06": 105.56, "PBEsol": 105.57}, "C 1s": {"r²SCAN": 287.81, "HSE06": 287.9, "PBEsol": 288.1}}, "standard_deviation_of_those_atoms'_levels_in_r²SCAN_eV": {"Si": 0.1, "C": 0.08}, "electronic_permittivity_in_the_slab's_middle_in_r²SCAN": 7.4, "change_of_the_vacuum_level_from_the_clean_face's_in_r²SCAN_eV": -0.38}, "lines": [{"line": "O 1s", "atom": "O1", "which_is": "O in AcOH, bonded to C, and to Si of the surface", "atoms_like_it_with_itself": 1, "bond_lengths_ang": {"C": [1.4], "surface Si": [1.69]}, "height_over_the_clean_face's_outermost_heavy_atom_ang": 1.2, "binding_energy_eV": {"r²SCAN": 536.8, "HSE06": 536.74, "PBEsol": 536.91}, "shifts": [{"from": "free AcOH's O bonded to C", "eV": {"HSE06": -1.46, "PBEsol": -1.35}, "initial-state_part_in_r²SCAN_eV": 0.82, "final-state_part_in_r²SCAN_eV": -2.21}], "in_r²SCAN": {"bader_charge_without_and_with_the_hole_e": [-1.38, -0.79], "species'_gain_of_bader_electrons_with_the_hole": 0.35, "correction_for_the_hole's_images_already_included_eV": 3.03}}, {"line": "C 1s", "atom": "C2", "which_is": "C in AcOH, bonded to 2 O and C, and to C of the surface", "atoms_like_it_with_itself": 1, "bond_lengths_ang": {"O": [1.4, 1.45], "C": [1.51], "surface C": [1.59]}, "height_over_the_clean_face's_outermost_heavy_atom_ang": 1.4, "binding_energy_eV": {"r²SCAN": 293.48, "HSE06": 293.59, "PBEsol": 293.47}, "shifts": [{"from": "the substrate's own line", "eV": {"r²SCAN": 5.67, "HSE06": 5.69, "PBEsol": 5.37}, "initial-state_part_in_r²SCAN_eV": 4.55, "final-state_part_in_r²SCAN_eV": 1.12}, {"from": "free AcOH's C bonded to 2 O and C", "eV": {"r²SCAN": -1.78, "HSE06": -1.89, "PBEsol": -1.7}, "initial-state_part_in_r²SCAN_eV": 0.98, "final-state_part_in_r²SCAN_eV": -2.76}], "in_r²SCAN": {"bader_charge_without_and_with_the_hole_e": [1.08, 0.0], "species'_gain_of_bader_electrons_with_the_hole": 0.67, "correction_for_the_hole's_images_already_included_eV": 3.09}}, {"line": "O 1s", "atom": "O3", "which_is": "O in AcOH, bonded to H and C", "atoms_like_it_with_itself": 1, "bond_lengths_ang": {"H": [0.96], "C": [1.45]}, "height_over_the_clean_face's_outermost_heavy_atom_ang": 2.3, "binding_energy_eV": {"r²SCAN": 537.88, "HSE06": 537.88, "PBEsol": 537.92}, "shifts": [{"from": "free AcOH's O bonded to H and C", "eV": {"r²SCAN": -2.25, "HSE06": -2.26, "PBEsol": -2.22}, "initial-state_part_in_r²SCAN_eV": -0.08, "final-state_part_in_r²SCAN_eV": -2.17}], "in_r²SCAN": {"bader_charge_without_and_with_the_hole_e": [-1.15, -0.73], "species'_gain_of_bader_electrons_with_the_hole": 0.31, "correction_for_the_hole's_images_already_included_eV": 3.24}}, {"line": "C 1s", "atom": "C4", "which_is": "C in AcOH, bonded to 3 H and C", "atoms_like_it_with_itself": 1, "bond_lengths_ang": {"H": [1.09, 1.09, 1.1], "C": [1.51]}, "height_over_the_clean_face's_outermost_heavy_atom_ang": 2.2, "binding_energy_eV": {"r²SCAN": 290.04, "HSE06": 290.07, "PBEsol": 290.02}, "shifts": [{"from": "the substrate's own line", "eV": {"r²SCAN": 2.23, "HSE06": 2.17, "PBEsol": 1.92}, "initial-state_part_in_r²SCAN_eV": 0.78, "final-state_part_in_r²SCAN_eV": 1.45}, {"from": "free AcOH's C bonded to 3 H and C", "eV": {"r²SCAN": -1.54, "HSE06": -1.54, "PBEsol": -1.54}, "initial-state_part_in_r²SCAN_eV": 0.55, "final-state_part_in_r²SCAN_eV": -2.09}], "in_r²SCAN": {"bader_charge_without_and_with_the_hole_e": [0.03, -1.1], "species'_gain_of_bader_electrons_with_the_hole": 0.3, "correction_for_the_hole's_images_already_included_eV": 3.24}}, {"line": "Si 2p3/2", "atom": "Si5", "which_is": "surface Si bonded to 3 C, and to O of the species", "atoms_like_it_with_itself": 1, "bond_lengths_ang": {"C": [1.81, 1.83, 1.93], "species O": [1.69]}, "height_over_the_clean_face's_outermost_heavy_atom_ang": 0.0, "binding_energy_eV": {"r²SCAN": 105.54, "HSE06": 105.55, "PBEsol": 105.54}, "shifts": [{"from": "the substrate's own line", "eV": {"r²SCAN": 0.0, "HSE06": -0.01, "PBEsol": -0.02}, "initial-state_part_in_r²SCAN_eV": -0.32, "final-state_part_in_r²SCAN_eV": 0.32}], "in_r²SCAN": {"bader_charge_without_and_with_the_hole_e": [2.9, 2.21], "correction_for_the_hole's_images_already_included_eV": 2.83}}, {"line": "C 1s", "atom": "C6", "which_is": "surface C bonded to 3 Si, and to C of the species", "atoms_like_it_with_itself": 1, "bond_lengths_ang": {"Si": [1.85, 1.87, 2.0], "species C": [1.59]}, "height_over_the_clean_face's_outermost_heavy_atom_ang": 0.1, "binding_energy_eV": {"r²SCAN": 289.0, "HSE06": 289.14, "PBEsol": 289.21}, "shifts": [{"from": "the substrate's own line", "eV": {"r²SCAN": 1.19, "HSE06": 1.24, "PBEsol": 1.11}, "initial-state_part_in_r²SCAN_eV": 1.16, "final-state_part_in_r²SCAN_eV": 0.03}], "in_r²SCAN": {"bader_charge_without_and_with_the_hole_e": [-2.05, -1.98], "correction_for_the_hole's_images_already_included_eV": 2.85}}], "agreement_of_the_functionals": {"shifts_whose_sign_they_agree_on": 7, "shifts_whose_sign_they_disagree_on": 0, "other_shifts_within_0.1_eV_of_zero_in_one_or_more": 1, "their_mean_span": "0.14 eV, or 7% of the shifts' mean size"}, "clean_face's_top_atoms'_binding_energies_in_r²SCAN_eV": ["C bonded to 3 Si, 0.0 Å deep: 287.25", "Si bonded to 3 C, 0.3 Å deep: 105.29", "Si bonded to 4 C, 1.5 Å deep: 105.42", "C bonded to 4 Si, 1.5 Å deep: 287.97"], "structure": {"about": "In Å, with z along the outward normal. The atoms with lines are numbered, and the rest of the species and the slab's nearest atoms follow.", "cell_ang": [[10.652, 0.0, 0.0], [0.0, 10.068, 0.0], [0.0, 0.0, 23.0]], "atoms": ["O1 0.00 0.00 0.00", "C2 -0.26 1.35 0.20", "O3 -1.44 1.40 1.05", "C4 0.89 1.97 0.96", "Si5 -0.73 -0.95 -1.19", "C6 -0.69 2.12 -1.12", "H 0.68 3.00 1.26", "H 1.80 2.01 0.35", "H 1.11 1.35 1.83", "H -1.48 2.27 1.46", "C -2.43 -0.34 -1.34", "C -0.63 -2.78 -1.16", "Si -0.48 3.94 -1.41", "Si -2.38 1.38 -1.44", "C 0.22 -0.37 -2.77", "Si 0.24 1.48 -2.77", "Si 3.10 1.41 -1.50", "Si -1.50 -3.47 -2.64", "Si -3.32 -1.00 -2.75", "C 1.09 4.72 -1.26", "C 2.95 -0.32 -1.32", "Si -0.67 -1.01 -4.30", "Si 1.98 -0.99 -2.73", "C 1.98 2.17 -2.75", "C -1.54 4.66 -2.72", "C -3.34 2.18 -2.78", "Si 0.92 -3.59 -1.44", "C -0.67 2.15 -4.29", "C 4.67 2.18 -1.21", "C -3.29 -2.88 -2.76"]}, "run_times": ["the ground state of a slab in VASP, in PBEsol and then r²SCAN, with its answer to a field (120 atoms): 434 s on 16 vCPUs (AMD EPYC).", "the ground state of a slab in VASP, in PBEsol and then r²SCAN and then HSE06 (120 atoms): 754 s on 16 vCPUs (AMD EPYC).", "a core hole of a slab in VASP, in PBEsol and then r²SCAN, 6 runs (120 atoms): 268 to 338 s each on 16 vCPUs (AMD EPYC, Intel Xeon).", "a core hole of a slab in VASP, in PBEsol and then r²SCAN and then HSE06, 6 runs (120 atoms): 466 to 680 s each on 16 vCPUs (AMD EPYC, Intel Xeon)."]}